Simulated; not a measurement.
{"formula": "TaSiSe", "space_group": "P4/nmm", "property": "orbital make-up of the electronic states", "method": {"name": "r²SCAN+rVV10, with Löwdin's projections of the states", "program": "our DFT code", "known_error": "In our tests on 61 crystals, our DFT code and VASP agreed within 0.05 eV on a centre and 1 point on a share nine times in ten, but another choice of orbitals often changes a share by 10 to 60% of itself, and typically moves a centre by 0.1 eV, or by 0.3 for an early metal's d and 0.7 for a metal's p."}, "notes": ["Our DFT code projects the states on free atoms' orbitals, made orthogonal by Löwdin's method, and our own script averages over energy, so counts and shares are approximate.", "A shell's centre is the mean energy of the middle 80% of its filled states, over all its element's atoms, and its marks are the means around their 10% and 90% points. Its count includes its share of the bonds, so a formally empty shell has one too.", "Energies are from the Fermi level, and states are counted down to −17 eV. A shell may have gaps between its marks, so its centre is a mean and needn't be a level. Weight in a distant band can pull a mark far out, and the centre too.", "Densities of states are of both spins, and are converged to about 5%, except beside narrow peaks and in dips. Those at the Fermi level are averaged over about 0.1 eV, so beside a steep edge they take in its tail.", "The rest of the states lies in shells that aren't named, such as most elements' outer s, or in no orbital, as between the atoms. Most metals' empty p shells aren't projected on, so their neighbours' counts and shares take in part of that weight.", "These states are calculated without spin–orbit coupling, which would split Se 4p and Ta 5d."], "values": {"filled_shells": {"Ta 5d": {"electrons_per_atom": 4.1, "centre_eV": -3.59, "lower_mark_eV": null, "upper_mark_eV": -0.7}, "Si 3p": {"electrons_per_atom": 2.8, "centre_eV": null, "lower_mark_eV": null, "upper_mark_eV": -2.2}, "Se 4p": {"electrons_per_atom": 4.4, "centre_eV": -4.31, "lower_mark_eV": -6.5, "upper_mark_eV": -2.4}}, "states_at_the_fermi_level_per_eV_per_atom": 0.36, "mean_states_per_eV_per_atom_in_ranges_from_the_fermi_level": {"−1.5 to 0 eV": 0.25, "−0.3 to 0 eV": 0.33, "0 to 0.3 eV": 0.44, "0 to 1.5 eV": 0.43}, "shares_at_the_fermi_level_percent": {"Ta 5d": 76, "Se 4p": 10, "Si 3p": 6, "the rest": 8}, "states_at_the_fermi_level_per_eV_per_atom_of_its_element": {"Ta 5d": 0.83, "Si 3p": 0.065, "Se 4p": 0.11}}, "structure": {"origin_choice": 2, "cell": {"a": 3.408, "c": 9.521}, "sites": [["Ta", "2c", 0.25, 0.25, 0.2078], ["Si", "2a", 0.75, 0.25, 0], ["Se", "2c", 0.25, 0.25, 0.6604]], "relaxed_in": "r²SCAN+rVV10", "starting_structure": "a calculated one from the Alexandria database"}, "ground_state": {"method": "r²SCAN+rVV10", "program": "our DFT code", "energy_above_hull_meV_per_atom": 70, "magnetic_order": "none"}, "notes_on_the_results": {"notes": ["Part of Si 3p lies far down, among the s bands, which pull its lower mark down to −10.5 eV, and can pull its centre too, which comes out at −5.17 eV, so neither is given as a value.", "Part of Ta 5d lies far down, among the s bands, which pull its lower mark down to −8.5 eV, so that isn't given as a value.", "Within 1.5 eV of the Fermi level the density of states, per eV and atom and averaged over about 0.1 eV, is highest (0.88) at the upper end of that range. Within 1.5 eV of the Fermi level it is lowest (0.18) at the lower end of that range."]}, "run_times": {"this_property": ["Our DFT code, r²SCAN+rVV10 single point with density of states (6 atoms, 400 k-points, 2,527-point k-mesh for the density of states): 10 s on 16 vCPUs (AMD EPYC)."]}}